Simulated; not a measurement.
{"formula": "Tl2Hg3S4", "space_group": "C2/c", "property": "relaxed structure and ground state", "method": {"name": "r²SCAN+D3", "program": "dft", "in_general": "The crystal is relaxed with density functional theory in a plane-wave PAW code, using r²SCAN+D3, with spin. That is r²SCAN, a meta-GGA functional, with the D3(BJ) correction for dispersion forces. DFT starts from a learned potential's guess (PET-MAD or PET-OMat) where that lies near the starting structure, and from the starting structure too where the guess goes far. A few collinear magnetic orders are tried wherever a moment survives, and the relaxation keeps the starting symmetry unless such an order lowers it. All this is at 0 K, for perfectly ordered crystals, without zero-point energy, spin–orbit coupling or a Hubbard U. D3 adds an attraction between pairs of atoms, whose strength goes by their elements and their numbers of neighbours. It is used with Becke–Johnson damping and without its three-body term. D4 has one, but its pair terms differ too, since they depend on charges and have other fitted numbers. In the binding between layers, chains or molecules, that difference outweighed the triples in about half of 38 crystals that we compared. For some elements the pairs' strength can change abruptly with the number of neighbours, which put steps of up to 75 meV per atom in the energies of their measured crystals as we scaled the cells. Such steps turned up with Cr, Mn, Fe, Co, Ni, Ge, Mo, Tc, Ru, Pd, In, Sn, W, Re, Tl and Pb, though seldom with some of them.", "caveats": ["Spin–orbit coupling, which is left out, may narrow this gap. In our tests on 202 insulators with thallium, pooled over methods from PBE and r²SCAN to hybrids and G₀W₀, it took 0.15 eV off the gap in the median, and up to 1.0."]}, "notes": ["The dispersion term of r²SCAN+D3 can change abruptly with an atom's number of neighbours. As we scaled measured crystals' cells, this put steps of up to 6 meV per atom in the energies of some with Tl. We didn't check this crystal or its elements' references for such a step. One could make its cell and energy wrong."], "values": {"volume_Å3_per_atom": 25.7, "density_g_per_cm3": 8.18, "formation_energy_eV_per_atom": -0.317, "band_gap_eV": 1.82, "least_direct_gap_eV": 2.04, "magnetic_order": "none"}, "structure": {"cell": {"a": 11.583, "b": 6.729, "c": 13.071, "beta": 114.75}, "sites": [["Tl", "8f", 0.1763, 0.0776, 0.0512], ["Hg", "4e", 0, 0.1234, 0.25], ["Hg", "8f", 0.0587, 0.388, 0.6524], ["S", "8f", 0.0872, 0.3495, 0.4257], ["S", "8f", 0.1794, 0.113, 0.7542]], "relaxed_in": "r²SCAN+D3", "starting_structure": "a measured one from the Crystallography Open Database", "before_relaxation": {"space_group": "C2/c", "cell": {"a": 11.493, "b": 6.695, "c": 12.937, "beta": 114.98}, "sites": [["Tl", "8f", 0.174, 0.0785, 0.0494], ["Hg", "4e", 0, 0.1252, 0.25], ["Hg", "8f", 0.0616, 0.3869, 0.6522], ["S", "8f", 0.0871, 0.3527, 0.4256], ["S", "8f", 0.1787, 0.1093, 0.7566]]}}, "measured": ["Measured at an unlisted temperature: a = 11.493 Å, b = 6.695 Å, c = 12.937 Å and β = 114.98° (Johnsen et al., Chemistry of Materials, 2011; COD 4000817). The relaxed volume is 2.5% larger. In the measured cell, the relaxed fractional coordinates put every atom within 0.05 Å of its measured place."], "notes_on_the_results": {"notes": ["Relaxed Tl₂Hg₃S₄: space group C2/c, 18 atoms in the primitive cell, 25.70 Å³ per atom, 8.18 g/cm³", "Neighbours: Tl has 4 S at 2.93 to 3.26 Å, 1 Tl at 3.46 Å and 1 Hg at 3.58 Å [TlS₄, all to one side, with angles of 72 to 159°; 1 more S at 3.68 Å]. Hg1 has 4 S (2 at 2.58 and 2 at 2.60 Å) [HgS₄ tetrahedron, angles 105 to 113°]. Hg2 has 4 S (2 at 2.36, 1 at 3.13 and 1 at 3.14 Å, the nearest two 167° apart), 1 Hg at 3.36 Å and 1 Tl at 3.58 Å [HgS₄, with angles of 85 to 167°]. S1 has 3 Hg (1 at 2.36, 1 at 2.58 and 1 at 3.13 Å, the nearest two 97° apart) and 2 Tl at 3.04 and 3.26 Å. S2 has 3 Hg (1 at 2.36, 1 at 2.60 and 1 at 3.14 Å, the nearest two 101° apart) and 2 Tl at 2.93 and 3.17 Å.", "Formation energy: −0.317 eV per atom, from hcp Tl (space group P6_3/mmc), solid Hg (space group R-3m) and orthorhombic S₈ (space group Fddd).", "Magnetism: no moments survive from a start with parallel spins.", "Band gap (r²SCAN+D3): 1.82 eV, indirect, from a point near k = (0.69, 0.41, −0.22) to Γ. The least direct gap is 2.04 eV, at the zone-boundary point k = (0.5, 0.5, 0). Spin–orbit coupling, which is left out, may narrow this gap. In our tests on 202 insulators with thallium, pooled over methods from PBE and r²SCAN to hybrids and G₀W₀, it took 0.15 eV off the gap in the median, and up to 1.0. Here k is in the reciprocal axes of the conventional cell."]}, "run_times": {"this_calculation": ["r²SCAN+D3 single point (18 atoms, 24 k-points, spin-polarised): 23 s on 4 vCPUs (AMD EPYC).", "r²SCAN+D3 relaxation, 2 runs (18 atoms): 11 s (100 k-points, 2 steps) and 12 s (24 k-points, 8 steps) on 16 vCPUs (AMD EPYC).", "r²SCAN+D3 single point with band energies, 4 runs (18 atoms, 24 k-points): from 12 s (bands at 45 k-points) to 24 s (bands at 34 k-points) on 16 vCPUs, summing to 70 s.", "s-dftd3, D3 dispersion energies at several volumes (18 atoms): 1 s on 4 vCPUs (AMD EPYC).", "Together these used 26 vCPU-minutes."]}}